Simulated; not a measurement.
{"formula": "AgAl7", "space_group": "R-3m", "property": "relaxed structure and formation energy", "method": {"name": "r²SCAN", "program": "dft", "known_error": "On alloys and other crystals with few anions or none in our tests, it missed measured formation enthalpies by 0.05 eV per atom and volumes by 1.5% on average. Its competing phases and elements may have used any of our builds. Put on one zero, their energies agreed within 0.13 meV per atom in nine of ten, but about one magnetic run in fifty ended in another state."}, "notes": ["A learned potential took the relaxation's first steps, and DFT finished it. No distortion of lower symmetry was looked for, except any that an order of spins or orbitals brings, so the crystal may be unstable against one.", "The hull is built from a list of measured and predicted phases of these elements, in the same method. Most of those were relaxed by a learned potential and then loosely by DFT, which in a few left the potential's cell as it was.", "In our tests the cohesive energies of 22 transition metals missed by 0.4 eV per atom on average, and a compound carries its elements' errors in proportion.", "The states at the Fermi level are averaged over about 0.1 eV.", "A label such as Al1 counts that element's sites, in the structure's order.", "The formation energy is relative to fcc Ag and fcc Al.", "Our list of phases has no other structure of this formula, so none was compared."], "structure": {"cell": {"a": 2.85, "c": 54.905}, "sites": [["Ag", "3a", 0, 0, 0], ["Al", "3b", 0, 0, 0.5], ["Al", "6c", 0, 0, 0.1249], ["Al", "6c", 0, 0, 0.2501], ["Al", "6c", 0, 0, 0.375]], "relaxed_in": "r²SCAN", "before_relaxation": {"source": "a calculated one from the Alexandria database", "space_group": "R-3m", "cell": {"a": 2.93, "c": 53.788}, "sites": [["Ag", "3a", 0, 0, 0], ["Al", "3b", 0, 0, 0.5], ["Al", "6c", 0, 0, 0.1253], ["Al", "6c", 0, 0, 0.2497], ["Al", "6c", 0, 0, 0.3753]]}}, "values": {"formation_energy_eV_per_atom": -0.003, "energy_above_hull_meV_per_atom": 8, "cohesive_energy_eV_per_atom": 3.5, "band_gap_eV": 0.0, "states_at_fermi_level_per_eV_per_atom": 0.33, "unenhanced_sommerfeld_coefficient_mJ_per_K2_per_mol_of_atoms": 0.77, "density_g_per_cm3": 3.83, "volume_Å3_per_atom": 16.09, "magnetic_order": "none", "dimensions_of_bonding": 3, "is_polar": false, "nearest_neighbours_Å": {"Ag–Al": 2.82, "Al–Al": 2.82}, "neighbours": {"Ag": "6 Al at 2.82 Å and 6 Ag at 2.85 Å [cuboctahedron]", "Al1": "12 Al (6 at 2.82 and 6 at 2.85 Å) [cuboctahedron]", "Al2": "12 Al (6 at 2.82 and 6 at 2.85 Å) [cuboctahedron]", "Al3": "12 Al (6 at 2.82 and 6 at 2.85 Å) [cuboctahedron]", "Al4": "9 Al (3 at 2.82 and 6 at 2.85 Å) and 3 Ag at 2.82 Å [cuboctahedron]"}, "lowest_mixture_of_other_formulas": [{"formula": "Al", "share_of_atoms": 0.75}, {"formula": "AgAl", "space_group": "Pmmn", "share_of_atoms": 0.25, "formation_energy_eV_per_atom": -0.043, "structure_is_from": "Alexandria"}], "energy_above_that_mixture_meV_per_atom": 8}, "notes_on_the_results": {"notes": ["The relaxed crystal is itself among the listed phases, one from Alexandria.", "No moments survive from a start with parallel spins."]}, "run_times": {"relaxation_and_ground_state": ["The learned potential PET-MAD, first guess at the structure, which DFT may not use (8 atoms): 10 s on 4 vCPUs (Intel Xeon).", "r²SCAN single point, 4 runs (8 atoms): from 4 s (361 k-points, light settings) to 12 s (784 k-points) on 4 vCPUs (Intel Xeon), summing to 28 s.", "r²SCAN relaxation (8 atoms, 361 k-points, 4 steps): 5 s on 16 vCPUs (Intel Xeon 6975P-C).", "r²SCAN relaxation (8 atoms, 784 k-points, 4 steps): 10 s on 4 vCPUs (AMD EPYC 9R45).", "r²SCAN single point with band energies (8 atoms, 392 k-points, bands at 179 k-points): 21 s on 4 vCPUs (Intel Xeon Platinum 8488C).", "Together these used 5.9 vCPU-minutes."]}}